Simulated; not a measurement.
{"formula": "UAl3", "space_group": "Pm-3m", "property": "relaxed structure and ground state", "method": {"name": "revPBE", "program": "dft", "in_general": "The crystal is relaxed with density functional theory in a plane-wave PAW code, using revPBE, a GGA functional, with spin. DFT starts from a learned potential's guess (PET-MAD or PET-OMat) where that lies near the starting structure, and from the starting structure too where the guess goes far. A few collinear magnetic orders are tried wherever a moment survives, and the relaxation keeps the starting symmetry unless such an order lowers it. All this is at 0 K, for perfectly ordered crystals, without zero-point energy, spin–orbit coupling, a Hubbard U or long-range dispersion forces.", "caveats": ["The moments on uranium are the spins alone, without the orbital moment, which opposes the spin and is usually as large or larger. The real moments on uranium, and their order, may be quite different, and in many such metals they vanish.", "Spin–orbit coupling, which is left out, splits the 5f bands of uranium, and DFT can miss strong correlation in them, so the real states at the Fermi level may be quite different."]}, "notes": ["The moments on uranium are the spins alone, without the orbital moment, which opposes the spin and is usually as large or larger. The real moments on uranium, and their order, may be quite different, and in many such metals they vanish.", "Uranium has no stable isotope, so this crystal is radioactive."], "caution": "Some of these results are doubtful; see the notes after them.", "structure": {"cell": {"a": 4.295}, "sites": [["U", "1a", 0, 0, 0], ["Al", "3c", 0, 0.5, 0.5]], "relaxed_in": "revPBE", "starting_structure": "a calculated one from the Materials Project", "before_relaxation": {"space_group": "Pm-3m", "cell": {"a": 4.28}, "sites": [["U", "1a", 0, 0, 0], ["Al", "3c", 0, 0.5, 0.5]]}}, "values": {"volume_Å3_per_atom": 19.81, "density_g_per_cm3": 6.68, "formation_energy_eV_per_atom": -0.169, "band_gap_eV": 0.0, "magnetic_order": "antiferromagnetic", "net_spin_moment_μB_per_formula_unit": 0.0, "largest_atomic_spin_moment_μB": 2.1}, "notes_on_the_results": {"notes": ["Relaxed UAl₃: space group Pm-3m, 4 atoms in the primitive cell, 19.81 Å³ per atom, 6.68 g/cm³", "Neighbours: U has 12 Al at 3.04 Å [cuboctahedron]. Al has 4 U at 3.04 Å and 8 Al at 3.04 Å [cuboctahedron].", "Formation energy: −0.169 eV per atom, from α-U (space group Cmcm) and fcc Al (space group Fm-3m).", "Magnetism: antiferromagnetic, with no net moment. Spins are opposed in all of the U–U pairs at 4.30 Å and in none at 6.07 Å. The spins form alternating (111) layers, 2.5 Å apart. The moments within atomic spheres, whose radii are about 0.4 of each atom's shortest bond and so grow with it, are U ±2.10 μB.", "This is the lowest state found from five collinear starts. On the structure relaxed from parallel spins, rougher runs with fewer k-points give the states these energies in meV per U, by the share of U–U pairs that are opposed: this order (all at 4.29 Å), −97; 2/3 at 4.29 Å, −30; 1/3 at 4.29 Å, −3.7; parallel, 0. With each relaxed and with the full k-points, this state lies 99 meV per U below parallel spins. The list leaves out the state without moments, which lies at +161.", "The fillings of the 5f orbitals in these states weren't compared, so some of the difference between them may not be a coupling of the spins. A test from parallel spins can end in the filling that they have here, and so can't rule that out.", "Band gap (revPBE): none, so it is a metal. The density of states at the Fermi level, averaged over about 0.1 eV, is 1.31 per eV per atom. Spin–orbit coupling, which is left out, splits the 5f bands of uranium, and DFT can miss strong correlation in them, so the real states at the Fermi level may be quite different."]}, "run_times": {"this_calculation": ["revPBE single point, 8 runs: from 2 s (4 atoms, 500 k-points, light settings) to 27 s (8 atoms, 8×8×8 k-mesh, spin-polarised) on 4 vCPUs, summing to 80 s.", "revPBE relaxation (4 atoms, 500 k-points, spin-polarised, 5 steps): 16 s on 4 vCPUs (Intel Xeon).", "revPBE relaxation, 2 runs (spin-polarised): 7 s (4 atoms, 2,916 k-points, 2 steps) and 9 s (8 atoms, 8×8×8 k-mesh, 4 steps) on 16 vCPUs (Intel Xeon).", "revPBE single point with band energies (8 atoms, 8×8×8 k-mesh, bands at 68 k-points, spin-polarised): 23 s on 4 vCPUs (Intel Xeon).", "Together these used 12 vCPU-minutes."]}}